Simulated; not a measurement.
{"formula": "DyTaO4", "space_group": "C2/c", "property": "phonon spectrum", "method": {"name": "harmonic phonons by finite displacements in r²SCAN", "program": "Our DFT code for the forces and phonopy 4.13 for the interpolation, with our own scripts for the force constants and sums", "known_error": "In our tests of r²SCAN on insulators without moments, the highest optical frequency at Γ, without any longitudinal shift, was typically 1.3% from the measured one (91 crystals) and the entropy at 298 K 1.2% (62), with nine in ten within about 6 and 4%, but one soft polar mode was 30% too low."}, "notes": ["The force constants are from frozen waves at 6 distinct wavevectors, on a superlattice that is at least 10 Å across.", "The LO–TO splitting is from Born charges and ε∞ found by perturbation theory in our DFT code with r²SCAN.", "The optical frequencies at Γ are without the shift of the longitudinal modes.", "The sums over the modes are given whether or not the crystal survives to each temperature, and leave out anharmonicity and thermal expansion.", "The sums also lack the part of the 4f electrons that are held in the core.", "An instability between the calculated wavevectors could be missed, as could a weak one to a uniform strain.", "The Debye temperature is that of a Debye spectrum with the same mean frequency, and can lie far from the usual one, which rests on the sound waves.", "The dispersion's lines are in the reciprocal axes of the conventional cell, and run from Γ up to the wave that doubles the primitive cell. A point with * is interpolated, which is least sure for the lowest branches, and can make a real mode imaginary. At ζ = 0 the longitudinal modes have their shift for that direction.", "Wavevectors q are in the reciprocal axes of the conventional cell. After ≡ comes the shortest equivalent one.", "Our tests of these vibrations against measurement had no crystal with a partly filled 4f shell in the core.", "The values leave out spin–orbit coupling.", "The remaining notes are on the crystal's structure and ground state.", "Dy is calculated as trivalent, with its 4f electrons held in the core, so their moment and levels are left out. Its PAW file is pslibrary's, regenerated with an added f projector that was set by agreement with VASP.", "The gap in r²SCAN is usually too narrow, but the 4f levels that are left out, above all Pr's and Tb's, can really lie inside a wide gap, and make the real one narrower still.", "The ground state's values with spin–orbit coupling are our DFT code's without it, plus the changes that VASP finds in r²SCAN, since our DFT code can't add it with our PAW files that hold 4f electrons in the core."], "values": {"has_imaginary_modes": false, "highest_frequency_cm-1": 840, "optical_frequencies_at_gamma_cm-1": [108, 109, 128, 136, 160, 168, 170, 174, 180, 191, 192, 240, 258, 291, 328, 331, 345, 346, 375, 396, 425, 440, 450, 485, 550, 550, 644, 663, 666, 671, 707, 803, 822], "highest_longitudinal_frequency_at_gamma_cm-1": 834, "frequencies_at_zone_boundary_cm-1": {"q = (1, 0, 0) ≡ (0, 1, 0)": [65, 68, 89, 96, 98, 132, 134, 136, 150, 151, 153, 178, 198, 203, 252, 271, 282, 299, 317, 347, 411, 422, 426, 436, 441, 452, 498, 525, 554, 667, 668, 701, 705, 716, 827, 832], "q = (1/2, 1/2, 1/2)": [72, 94, 95, 113, 122, 128, 144, 151, 159, 165, 175, 175, 229, 246, 256, 281, 317, 326, 331, 350, 369, 381, 395, 441, 457, 470, 484, 498, 606, 614, 662, 662, 686, 799, 802, 840], "q = (1/2, 1/2, 0)": [74, 87, 105, 105, 115, 136, 139, 146, 156, 172, 175, 186, 204, 225, 231, 277, 288, 315, 329, 350, 382, 384, 424, 426, 451, 462, 482, 500, 617, 644, 645, 650, 724, 763, 818, 822], "q = (1, 0, 1/2)": [86, 86, 102, 102, 118, 118, 126, 126, 177, 177, 200, 200, 234, 234, 255, 255, 338, 338, 363, 363, 364, 364, 420, 420, 468, 468, 485, 485, 610, 610, 652, 652, 734, 734, 821, 821], "q = (0, 0, 1/2)": [87, 87, 101, 101, 117, 117, 126, 126, 178, 178, 198, 198, 245, 245, 300, 300, 325, 325, 339, 339, 371, 371, 397, 397, 461, 461, 488, 488, 610, 610, 658, 658, 737, 737, 816, 816]}, "dispersion_cm-1": {"(ζ, 0, 0)": {"ζ = 0": [0, 0, 0, 108, 109, 128, 136, 160, 168, 170, 180, 191, 192, 225, 240, 258, 291, 328, 331, 346, 375, 384, 403, 425, 440, 450, 485, 550, 613, 644, 666, 671, 707, 769, 803, 822], "ζ = 1/2*": [72, 74, 107, 110, 126, 133, 137, 143, 156, 165, 181, 187, 204, 230, 232, 258, 289, 314, 333, 360, 364, 422, 424, 426, 427, 466, 479, 499, 618, 639, 647, 653, 735, 752, 818, 822], "ζ = 1": [65, 68, 89, 96, 98, 132, 134, 136, 150, 151, 153, 178, 198, 203, 252, 271, 282, 299, 317, 347, 411, 422, 426, 436, 441, 452, 498, 525, 554, 667, 668, 701, 705, 716, 827, 832]}, "(0, ζ, 0)": {"ζ = 0": [0, 0, 0, 108, 109, 128, 139, 160, 168, 170, 174, 180, 191, 192, 240, 284, 328, 331, 334, 345, 346, 375, 396, 425, 450, 485, 502, 550, 557, 663, 666, 671, 707, 735, 822, 834], "ζ = 1/2*": [39, 43, 72, 102, 111, 115, 136, 145, 158, 162, 172, 176, 194, 201, 243, 282, 302, 315, 318, 341, 382, 399, 414, 425, 450, 473, 501, 542, 552, 664, 667, 683, 707, 728, 824, 834], "ζ = 1": [65, 68, 89, 96, 98, 132, 134, 136, 150, 151, 153, 178, 198, 203, 252, 271, 282, 299, 317, 347, 411, 422, 426, 436, 441, 452, 498, 525, 554, 667, 668, 701, 705, 716, 827, 832]}, "(0, 0, ζ)": {"ζ = 0": [0, 0, 0, 108, 109, 128, 136, 161, 170, 172, 180, 187, 192, 240, 241, 258, 291, 328, 331, 346, 349, 375, 415, 425, 440, 450, 485, 550, 644, 653, 666, 671, 707, 763, 803, 822], "ζ = 1/4*": [56, 60, 102, 106, 124, 128, 138, 140, 155, 170, 193, 199, 224, 246, 246, 279, 307, 324, 336, 338, 363, 368, 409, 423, 440, 463, 479, 516, 626, 646, 658, 662, 713, 758, 815, 818], "ζ = 1/2": [87, 87, 101, 101, 117, 117, 126, 126, 178, 178, 198, 198, 245, 245, 300, 300, 325, 325, 339, 339, 371, 371, 397, 397, 461, 461, 488, 488, 610, 610, 658, 658, 737, 737, 816, 816]}}, "density_of_states": {"bin_width_cm-1": 50, "percent_of_modes": [1, 6, 15, 12, 6, 6, 9, 6, 7, 8, 2, 2, 5, 6, 3, 2, 6]}, "mean_frequency_cm-1": 362, "mean_frequency_by_element_cm-1": {"Dy": 140, "Ta": 186, "O": 462}, "debye_temperature_of_the_mean_frequency_K": 694, "widest_gap_cm-1": 0, "zero_point_energy_meV_per_atom": 67.3, "vibrational_free_energy_meV_per_atom": {"50 K": 67, "100 K": 65, "200 K": 56, "298 K": 38, "600 K": -50, "1000 K": -222}, "vibrational_entropy_J_per_K_mol_atoms": {"50 K": 1.4, "100 K": 5.3, "200 K": 13.4, "298 K": 20.2, "600 K": 35.1, "1000 K": 47.2}, "isochoric_heat_capacity_J_per_K_mol_atoms": {"50 K": 3.3, "100 K": 8.3, "200 K": 15.1, "298 K": 18.9, "600 K": 23.0, "1000 K": 24.2}, "isochoric_specific_heat_at_298_K_J_per_g_K": 0.278, "mean_on_site_force_constant_N_per_m": {"Dy": 226, "Ta": 623, "O": 237}, "rms_displacement_along_one_axis_at_298_K_Å": {"Dy": 0.062, "Ta": 0.057, "O": 0.076}, "rms_displacement_along_one_axis_at_0_K_Å": {"Dy": 0.029, "Ta": 0.027, "O": 0.054}, "rms_displacement_by_axis_at_298_K_Å": {"Dy": {"a": 0.062, "b": 0.062, "c": 0.064}, "Ta": {"a": 0.056, "b": 0.061, "c": 0.053}, "O": {"a": 0.077, "b": 0.075, "c": 0.077}}}, "structure": {"cell": {"a": 6.985, "b": 10.946, "c": 5.058, "beta": 130.72}, "sites": [["Dy", "4e", 0, 0.1312, 0.25], ["Ta", "4e", 0, 0.6022, 0.25], ["O", "8f", 0.1576, 0.2899, 0.6603], ["O", "8f", 0.2432, 0.4686, 0.2117]], "relaxed_in": "r²SCAN", "starting_structure": "a calculated one from the Materials Project"}, "ground_state": {"method": "r²SCAN", "program": "our DFT code", "energy_above_hull_meV_per_atom": 0, "magnetic_order_without_4f_moments": "none"}, "notes_on_the_results": {"notes": ["The zone's boundary is listed only where a wave doubles the cell. The softest mode there has 48% of its kinetic energy on Dy and 44% on Ta, and moves the atoms mostly along a.", "The spectrum has no gap wider than 6 cm⁻¹."]}, "run_times": {"this_property": ["Our DFT code, r²SCAN single point, 21 runs (12 atoms, 96 k-points): 14 to 20 s each on 4 vCPUs (AMD EPYC), summing to 6.3 min.", "Our DFT code, r²SCAN single point, 64 runs (24 atoms, 48 k-points): 10 to 17 s each on 16 vCPUs, summing to 14 min.", "Our DFT code, r²SCAN DFPT permittivity and Born charges with their ground state (12 atoms, 75 k-points, 144-point k-mesh for the field's response in a reduced basis, 672-point k-mesh for the sum of the electric susceptibility): 2.0 min on 16 vCPUs (AMD EPYC).", "phonopy, phonon spectrum and thermal properties from given force constants (12 atoms): 6 s on 4 vCPUs (AMD EPYC).", "phonopy, phonon density of states from given force constants (12 atoms): 4 s on 4 vCPUs (AMD EPYC).", "phonopy, phonon dispersion from given force constants (12 atoms): 2 s on 4 vCPUs (AMD EPYC).", "Together these used 4.6 vCPU-hours."]}}